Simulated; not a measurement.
{"material": "amorphous Ta₆₂Hf₂₀Ba₁₈ oxide", "family": "amorphous high-κ oxides", "design": {"base": "Ta", "second": "Ba", "second_percent": 18, "third": "Hf", "third_percent": 20, "fourth": null, "fourth_percent": 0, "nitrogen": 0}, "nominal_atomic_percent": {"Ba": 5.75, "Hf": 6.39, "O": 68.05, "Ta": 19.81}, "method": "One cell of this glass, which learned potentials quenched from the melt and DFT then relaxed. One cell's values scatter about the glass's. Springs kept the hot anions from pairing. So fast a quench leaves more disorder than a real glass has, and the composition may really crystallise or unmix. VASP then calculated the cells in r²SCAN+rVV10 at one k-point, without spin. A cell counts as relaxed if no force is over 0.15 eV/Å. A learned potential proposes how the ions follow a strain or a field, and directions in which it slides are pinned. That can leave one cell's modulus a fifth too high. The moduli are Voigt's averages, an upper bound. Neighbours are counted within 1.32 times the cation's usual distance to its three nearest anions, and their means are over the cations. The mean bond length averages each kind of bond's median. The formation energy is from the elements' crystals and molecules, whose runs had their own cutoff and k-meshes, with no correction. The electrons' responses are plain r²SCAN's. The spectrum is of independent electrons on a finer mesh, with the empty bands raised by HSE06's shift. Tauc's line is fitted where α is 30,000 to 200,000 per cm, and no gap is given where it ends well below the cells' lowest transitions. The index is at 633 nm, from ε∞ in a finite field, with that spectrum's dispersion.", "check_against_measurements": {"summary": "Against measurements on dense films and bulk glasses of oxides and oxynitrides, this method's mean error, and its root-mean-square error in a change, were: density 1% low and 5% (45 cases); Young's modulus 18% low and 21% (29 cases); index 1% high and 3% (34 cases); dielectric constant κ 3% low and 37% (76 cases); Tauc gap 13% low and 23% (31 cases, and 1 with no value). Over amorphous materials of all sorts, they were 1% high and 2% for 50 bond lengths, and 1% high and 13% for 53 coordination numbers. No formation energy or thermal conductivity was compared.", "properties": {"density": {"bar": "met", "least_change_taken_as_resolved": "12%"}, "Young's modulus": {"bar": "missed, with an error in a change of 21% (23% among films), against a bar of 11% and 64% for predicting no change", "least_change_taken_as_resolved": "26%"}, "refractive index": {"bar": "missed, with an error in a change of 4.1% among films, against a bar of 3.5% and 19% for predicting no change", "least_change_taken_as_resolved": "7%"}, "dielectric constant κ": {"bar": "missed, with an error in a change of 37% (45% among films), against a bar of 15% and 90% for predicting no change", "least_change_taken_as_resolved": "57%"}, "Tauc gap": {"bar": "missed, with an error in a change of 23%, against a bar of 9% and 39% for predicting no change", "least_change_taken_as_resolved": "26%"}, "mean bond length": {"bar": "missed, with an error in a change of 2.7% among films, against a bar of 2% and 22% for predicting no change", "least_change_taken_as_resolved": "4%"}, "mean coordination number": {"bar": "missed, with an error in a change of 13% (15% among films), against a bar of 10% and 69% for predicting no change", "least_change_taken_as_resolved": "17%"}}}, "atoms_in_the_cell": {"Ba": 5, "Hf": 7, "O": 69, "Ta": 20}, "density_g_per_cm3": 7.69, "mean_coordination": 6.156, "mean_bond_length_angstrom": 2.17, "formation_energy_ev_per_atom": -3.265, "static_dielectric_constant": 17.308, "refractive_index": 2.038, "tauc_gap_ev": 5.019, "electronic_dielectric_constant": 4.01, "hse06_gap_between_levels_at_gamma_ev": 4.812, "failures": ["It gave no elastic constants. They came out unstable, which this method's noise can cause."], "structure_from_the_learned_potential": {"cubic_cell_side_angstrom": 11.326, "positions_angstrom": {"Ba": [[0.326, 1.607, 10.941], [4.719, 2.355, 7.366], [9.983, 10.315, 4.946], [7.438, 3.199, 10.775], [4.929, 7.255, 0.631]], "Hf": [[6.816, 9.722, 9.709], [1.053, 5.505, 2.066], [10.965, 4.803, 5.267], [4.665, 0.694, 11.228], [1.57, 7.553, 10.683], [10.859, 9.737, 9.084], [1.303, 4.192, 8.236]], "O": [[7.347, 3.492, 4.236], [10.988, 7.811, 9.861], [6.807, 4.919, 9.086], [1.133, 3.517, 1.514], [10.31, 5.181, 2.687], [4.306, 5.359, 9.937], [8.213, 9.551, 11.164], [5.907, 4.337, 6.438], [4.502, 9.268, 5.613], [0.124, 1.079, 2.186], [6.957, 11.136, 6.567], [7.319, 8.759, 7.926], [7.505, 6.558, 6.591], [9.025, 5.387, 0.078], [9.008, 10.499, 8.658], [7.166, 5.053, 1.733], [4.586, 4.284, 1.443], [7.625, 2.261, 6.834], [10.899, 6.885, 4.956], [3.491, 7.901, 9.757], [10.801, 10.324, 11.075], [4.948, 9.971, 10.658], [2.576, 5.803, 0.637], [9.035, 0.471, 1.244], [1.082, 0.228, 5.681], [3.163, 4.717, 7.555], [10.501, 2.794, 4.362], [1.123, 4.526, 3.932], [1.553, 9.382, 9.609], [8.348, 1.087, 4.049], [8.232, 10.063, 2.788], [8.995, 6.55, 8.889], [8.811, 7.856, 1.734], [3.842, 0.526, 5.373], [1.683, 7.195, 3.014], [0.09, 6.421, 0.477], [3.155, 0.283, 9.907], [5.093, 9.873, 8.183], [2.19, 8.781, 0.977], [1.71, 6.108, 9.265], [11.007, 8.795, 7.21], [3.62, 0.898, 1.53], [8.042, 6.514, 3.734], [1.976, 2.215, 7.807], [0.184, 0.26, 8.505], [6.728, 0.596, 9.203], [8.987, 4.46, 5.699], [2.526, 7.485, 6.983], [7.407, 8.883, 5.113], [5.723, 0.131, 3.268], [1.398, 8.949, 4.973], [5.215, 6.951, 7.737], [4.754, 2.625, 3.681], [6.576, 7.704, 10.056], [2.075, 3.498, 10.127], [0.553, 5.717, 6.901], [2.257, 1.885, 3.796], [5.83, 8.314, 2.71], [10.92, 4.419, 9.435], [6.479, 0.295, 0.652], [6.937, 2.456, 1.999], [5.674, 5.428, 3.977], [11.074, 9.476, 2.451], [2.787, 10.376, 3.454], [2.699, 10.303, 7.449], [0.058, 3.3, 6.742], [9.196, 1.951, 9.303], [4.706, 2.633, 10.661], [9.807, 1.104, 6.503]], "Ta": [[6.23, 9.501, 6.572], [8.295, 0.9, 8.144], [7.477, 8.344, 3.328], [10.259, 5.994, 10.114], [3.419, 9.882, 9.223], [7.05, 5.193, 5.398], [0.708, 7.579, 6.268], [2.882, 10.222, 5.599], [9.511, 10.002, 1.068], [8.81, 5.958, 1.954], [0.495, 1.357, 7.014], [5.85, 3.952, 2.826], [1.557, 9.017, 2.712], [3.515, 4.193, 11.071], [0.688, 2.517, 3.1], [3.943, 0.939, 3.431], [8.701, 2.473, 5.275], [7.313, 0.645, 2.327], [3.518, 6.435, 8.249], [7.063, 6.598, 8.51]]}}, "structure_relaxed_by_dft": {"cubic_cell_side_angstrom": 11.287, "positions_angstrom": {"Ba": [[0.133, 1.719, 10.737], [4.616, 2.398, 7.391], [9.852, 10.199, 5.009], [7.398, 3.263, 10.747], [4.921, 7.223, 0.61]], "Hf": [[6.799, 9.657, 9.656], [1.171, 5.598, 2.107], [10.925, 4.795, 5.223], [4.684, 0.684, 11.144], [1.485, 7.607, 10.721], [10.74, 9.714, 9.104], [1.214, 4.161, 8.2]], "O": [[7.334, 3.453, 4.206], [10.787, 7.905, 10.054], [6.725, 4.922, 9.052], [1.719, 3.681, 1.522], [10.406, 5.004, 2.676], [4.105, 5.318, 9.949], [8.213, 9.5, 11.087], [5.862, 4.326, 6.399], [4.455, 9.209, 5.592], [0.012, 1.526, 1.917], [6.933, 11.035, 6.556], [7.326, 8.67, 7.876], [7.539, 6.509, 6.544], [9.131, 5.277, 0.023], [8.865, 10.479, 8.647], [7.314, 4.977, 1.716], [4.646, 4.46, 1.426], [7.555, 2.244, 6.749], [10.894, 6.867, 4.911], [3.387, 7.832, 9.748], [10.788, 10.392, 11.061], [4.904, 9.896, 10.6], [2.542, 5.99, 0.597], [8.998, 0.43, 1.251], [1.054, 0.182, 5.636], [3.073, 4.746, 7.582], [10.551, 2.778, 4.346], [1.211, 4.542, 3.945], [1.497, 9.36, 9.549], [8.364, 1.056, 3.999], [8.208, 9.973, 2.767], [9.084, 6.418, 8.81], [8.896, 7.816, 1.711], [3.839, 0.574, 5.368], [1.825, 7.234, 3.053], [0.03, 6.429, 0.626], [3.156, 0.3, 9.847], [5.071, 9.738, 8.154], [2.144, 8.872, 0.982], [1.209, 6.085, 9.373], [10.924, 8.724, 7.252], [3.691, 0.81, 1.524], [8.164, 6.424, 3.677], [1.935, 2.198, 7.746], [0.115, 0.252, 8.446], [6.554, 0.638, 9.174], [8.972, 4.415, 5.67], [2.464, 7.463, 7.127], [7.372, 8.783, 5.077], [5.738, 0.106, 3.33], [1.415, 8.917, 5.005], [5.224, 6.894, 7.676], [4.69, 2.681, 3.584], [6.597, 7.652, 10.004], [2.018, 3.494, 10.056], [0.537, 5.677, 6.856], [2.184, 1.727, 3.72], [5.853, 8.196, 2.677], [10.794, 4.183, 9.399], [6.447, 0.156, 0.666], [6.864, 2.401, 1.948], [5.714, 5.448, 3.938], [11.059, 9.529, 2.505], [2.838, 10.352, 3.463], [2.699, 10.324, 7.439], [0.003, 3.278, 6.714], [9.047, 1.942, 9.267], [4.597, 2.668, 10.748], [9.734, 1.08, 6.471]], "Ta": [[6.188, 9.396, 6.531], [8.13, 0.911, 8.094], [7.503, 8.221, 3.291], [10.412, 5.912, 10.023], [3.379, 9.846, 9.196], [7.041, 5.139, 5.358], [0.71, 7.556, 6.291], [2.868, 10.231, 5.591], [9.505, 9.917, 1.06], [8.971, 5.893, 1.869], [0.455, 1.33, 6.953], [5.892, 3.969, 2.768], [1.587, 9.054, 2.744], [3.337, 4.156, 11.185], [0.806, 2.677, 3.036], [3.997, 0.938, 3.409], [8.725, 2.436, 5.226], [7.304, 0.598, 2.304], [3.592, 6.412, 8.3], [7.168, 6.568, 8.467]]}}, "run_times": ["melt and quench on the learned potential PET-MAD-S 1.6 (with VASP's single points, to correct its pressure), 6 runs (100 to 103 atoms): 8,567 to 13,854 s each on 4 vCPUs (AMD EPYC).", "r²SCAN+rVV10 relaxation in VASP, 6 runs (100 to 103 atoms): 1,043 to 2,296 s each on 16 vCPUs (AMD EPYC, Intel Xeon).", "r²SCAN response to a field in VASP, 4 runs (100 to 103 atoms): 2,799 to 5,391 s each on 16 vCPUs (AMD EPYC).", "r²SCAN+rVV10 force constants in VASP, 4 runs (100 to 103 atoms): 835 to 1,564 s each on 16 vCPUs (AMD EPYC).", "r²SCAN+rVV10 elastic constants in VASP, 4 runs (100 to 103 atoms): 1,218 to 2,255 s each on 16 vCPUs (AMD EPYC).", "HSE06 levels in VASP, 4 runs (100 to 103 atoms): 410 to 593 s each on 16 vCPUs (AMD EPYC, Intel Xeon).", "r²SCAN optical spectrum in VASP, 4 runs (100 to 103 atoms): 755 to 1,106 s each on 16 vCPUs (AMD EPYC).", "r²SCAN response to a field in VASP (again, by damped steps, as the Born charges had missed their sum rule) (103 atoms): 8,530 s on 16 vCPUs (AMD EPYC).", "r²SCAN+rVV10 elastic constants in VASP, with no result, 2 runs: 1,332 to 1,913 s each on 16 vCPUs (AMD EPYC, Intel Xeon)."]}